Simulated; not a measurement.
{"formula": "BaLaCuTe2Se", "space_group": "Cmcm", "property": "band gap under pressure", "method": {"name": "r²SCAN+rVV10, from cells of slightly less and more volume with the shape and atoms relaxed, at 0 K", "program": "dft", "known_error": "In our tests of r²SCAN on nine mostly stiff crystals without moments, the gap's dE/d ln V was on average 1.0 eV from the measured one and its dE/dP 7 meV per GPa, though a soft crystal's error per GPa can be many times that."}, "notes": ["The slopes leave out spin–orbit coupling, which can change them.", "The remaining notes are on the crystal's structure and ground state.", "r²SCAN+rVV10 puts Cu's and Ag's filled d levels too high, so such a compound's gap is typically 0.6 to 1.1 eV too narrow, and can close.", "With spin–orbit coupling a gap in r²SCAN+rVV10 is usually too narrow, so it needn't be nearer the real one than the gap without."], "caution": "Some of these results are doubtful; see the notes after them.", "values": {"gap_slope_with_pressure_meV_per_GPa": -56.0, "gap_slope_with_log_volume_eV": 2.46, "least_direct_gap_slope_with_log_volume_eV": 0.77, "hydrostatic_bulk_modulus_GPa": 44.0}, "structure": {"cell": {"a": 4.448, "b": 14.692, "c": 11.268}, "sites": [["Ba", "4c", 0, 0.272, 0.25], ["La", "4a", 0, 0, 0], ["Cu", "4c", 0, 0.5324, 0.25], ["Te", "8f", 0, 0.3542, 0.5698], ["Se", "4c", 0, 0.9379, 0.25]], "relaxed_in": "r²SCAN+rVV10", "starting_structure": "a calculated one from the Open Quantum Materials Database"}, "ground_state": {"method": "r²SCAN+rVV10", "program": "dft", "energy_above_hull_meV_per_atom": 7, "band_gap_eV": 1.02, "band_gap_with_spin_orbit_eV": 0.89, "magnetic_order": "none"}, "notes_on_the_results": {"notes": ["With 2% less and more volume (steps of 0.02 in ln V), and the shape and atoms relaxed, the pressure changes by +0.92 and −0.84 GPa, which is a bulk modulus of 44.0 GPa. Each 1% of volume changes a by 0.33%, b by 0.40% and c by 0.26%.", "The r²SCAN+rVV10 gap changes by −50 meV when squeezed and by +49 meV when stretched, so dE/d ln V is 2.46 eV and dE/dP is −56.0 meV per GPa.", "The least direct gap changes by −16 meV when squeezed and by +15 meV when stretched, so its dE/d ln V is 0.77 eV and its dE/dP is −17.5 meV per GPa.", "A slope of under 1 eV in the volume is within the method's error, so even its sign is unsure."]}, "run_times": {"this_property": ["r²SCAN+rVV10 relaxation in a fixed cell, 6 runs (12 atoms, 120 k-points): from 12 s (2 steps) to 24 s (5 steps) on 16 vCPUs (AMD EPYC), summing to 1.9 min.", "r²SCAN+rVV10 single point with band energies, 3 runs (12 atoms, bands at 55 k-points): from 11 s (24 k-points) to 17 s (80 k-points) on 16 vCPUs (AMD EPYC), summing to 42 s.", "Together these used 41 vCPU-minutes."]}}